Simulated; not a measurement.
{"formula": "Ag5Pb2O6", "space_group": "P-31m", "property": "plasma frequency and Fermi velocity", "method": {"name": "r²SCAN", "program": "The DFT code and BoltzTraP2 26.3.1", "known_error": "In our tests on 28 metals, its plasma frequencies missed the measured ones by 13% in the median and were mostly too high, most of all in the magnets Fe and FeSn, at 1.7 and 2.6 times the measured."}, "notes": ["BoltzTraP2 interpolated the bands from 366 irreducible k-points. The sums over the Fermi surface are at 300 K, without spin–orbit coupling. The plasma frequency is Drude's, unscreened. All electrons are taken to have one mean free path λ, which isn't calculated. Correlations that make electrons heavier are left out."], "structure": {"cell": {"a": 5.947, "c": 6.469}, "sites": [["Ag", "2e", 0, 0, 0.2253], ["Ag", "3f", 0.5, 0, 0], ["Pb", "2d", "1/3", "2/3", 0.5], ["O", "6k", 0.3783, 0, 0.3086]], "relaxed_in": "r²SCAN", "starting_structure": "a measured one from the Crystallography Open Database"}, "values": {"plasma_frequency_eV": 2.43, "rms_fermi_velocity_1e5_m_per_s": 6.02, "resistivity_times_mean_free_path_1e-16_ohm_m2": 49.8, "lowest_plasma_frequency_eV": 1.96, "highest_plasma_frequency_eV": 2.64, "resistivity_times_mean_free_path_along_best_axis_1e-16_ohm_m2": 42.1, "resistivity_times_mean_free_path_along_worst_axis_1e-16_ohm_m2": 78.5}, "ground_state": {"method": "r²SCAN", "program": "dft", "energy_above_hull_meV_per_atom": 0, "magnetic_order": "none"}, "notes_on_the_results": {"notes": ["The plasma frequency is 2.64 eV in the ab plane and 1.96 along c, with a root mean square of 2.43. On their own k-mesh, these sums have 0.096 states per eV and atom at the Fermi level.", "The resistivity times λ is 42.1 × 10⁻¹⁶ Ω m² in the ab plane and 78.5 along c, with a harmonic mean of 49.8."]}, "run_times": {"this_property": ["r²SCAN single point with band energies, 5 runs (13 atoms, 294 k-points): from 9 s (bands at 55 k-points) to 20 s (bands at 320 k-points) on 16 vCPUs (AMD EPYC), summing to 69 s.", "BoltzTraP2, band interpolation and Boltzmann transport, 3 runs (13 atoms, 2 bands): from 2 s (55 irreducible k-points) to 3 s (366 irreducible k-points) on 4 vCPUs (AMD EPYC), summing to 8 s.", "Together these used 19 vCPU-minutes."]}}